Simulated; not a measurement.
{"formula": "Y2S", "space_group": "P-3m1", "property": "relaxed structure and formation energy", "method": {"name": "r²SCAN+rVV10", "program": "dft", "known_error": "On layered crystals in our tests, it missed measured formation enthalpies by 0.08 eV per atom and volumes by 1.9% on average. Its competing phases and elements may have used any of our builds. Put on one zero, their energies agreed within 0.13 meV per atom in nine of ten, but about one magnetic run in fifty ended in another state."}, "notes": ["A learned potential took the relaxation's first steps, and DFT finished it. No distortion of lower symmetry was looked for, except any that an order of spins or orbitals brings, so the crystal may be unstable against one.", "The hull is built from a list of measured and predicted phases of these elements, in the same method. Most of those were relaxed by a learned potential and then loosely by DFT, which in a few left the potential's cell as it was.", "In our tests the cohesive energies of 22 transition metals missed by 0.4 eV per atom on average, and a compound carries its elements' errors in proportion.", "The states at the Fermi level are averaged over about 0.1 eV.", "A label such as Y1 counts that element's sites, in the structure's order."], "caution": "Some of these results are doubtful; see the notes after them.", "values": {"formation_energy_eV_per_atom": -1.514, "energy_above_hull_meV_per_atom": 31, "cohesive_energy_eV_per_atom": 5.44, "band_gap_eV": 0.0, "states_at_fermi_level_per_eV_per_atom": 0.51, "unenhanced_sommerfeld_coefficient_mJ_per_K2_per_mol_of_atoms": 1.21, "density_g_per_cm3": 4.51, "volume_Å3_per_atom": 25.77, "magnetic_order": "antiferromagnetic", "kind_of_order_is_decided_in_this_method": true, "net_moment_μB_per_formula_unit": 0.0, "dimensions_of_bonding": 2, "is_polar": false, "nearest_neighbours_Å": {"Y–S": 2.72}, "neighbours": {"Y1": "3 S at 2.72 Å [YS₃, with angles of 88°]", "Y2": "3 S at 2.72 Å [YS₃, with angles of 88°]", "Y3": "3 S at 2.73 Å [YS₃, with angles of 87°]", "S1": "6 Y at 2.72 Å [SY₆ octahedron]", "S2": "6 Y (3 at 2.72 and 3 at 2.73 Å) [SY₆ octahedron]"}, "shortest_distances_of_other_pairs_Å": {"Y–Y": 3.7}, "lowest_mixture_of_other_formulas": [{"formula": "Y6S5", "space_group": "C2/m", "share_of_atoms": 0.733, "formation_energy_eV_per_atom": -2.107, "structure_is_from": "Alexandria"}, {"formula": "Y", "share_of_atoms": 0.267}], "energy_above_that_mixture_meV_per_atom": 31}, "structure": {"cell": {"a": 3.773, "c": 18.812}, "sites": [["Y", "2c", 0, 0, 0.2458], ["Y", "2d", "1/3", "2/3", 0.0865], ["Y", "2d", "1/3", "2/3", 0.4202], ["S", "1a", 0, 0, 0], ["S", "2d", "1/3", "2/3", 0.6675]], "relaxed_in": "r²SCAN+rVV10", "before_relaxation": {"source": "a calculated one from the Alexandria database", "space_group": "P-3m1", "cell": {"a": 3.805, "c": 18.735}, "sites": [["Y", "2c", 0, 0, 0.2465], ["Y", "2d", "1/3", "2/3", 0.0862], ["Y", "2d", "1/3", "2/3", 0.4199], ["S", "1a", 0, 0, 0], ["S", "2d", "1/3", "2/3", 0.6671]]}}, "notes_on_the_results": {"notes": ["Through its 3 S, each Y shares edges with 3 Y, and corners with 9 Y (Y–S–Y 87 to 180°).", "The strongest bonds, judged by their lengths, form layers, and the shortest contact between those is Y–Y at 3.70 Å.", "The formation energy is relative to hcp Y (ferromagnetic in r²SCAN+rVV10, unlike the real metal; the moments lower that metal by about 40 meV per Y atom) and orthorhombic S₈.", "Another structure of this formula, one from OQMD in space group P4/nmm, lies 22 meV per atom below the crystal. That structure has a formation energy of −1.536 eV per atom and 25.6 Å³ per atom, and is listed with 6 atoms in its primitive cell. On its own mesh of k-points, that structure's gap is zero in r²SCAN+rVV10 (a full calculation may find another magnetic order, and a gap that differs by about 1 eV).", "DFT often gives a metal weak moments that the real one lacks, so this one's may not be real."]}, "run_times": {"relaxation_and_ground_state": ["The learned potential PET-MAD, first guess at the structure, which DFT may not use (9 atoms): 15 s on 4 vCPUs (Intel Xeon).", "r²SCAN+rVV10 single point, 4 runs (9 atoms): from 7 s (200 k-points, light settings) to 36 s (200 k-points, spin-polarised, light settings) on 4 vCPUs (AMD EPYC), summing to 86 s.", "r²SCAN+rVV10 single point, 11 runs (spin-polarised): from 7 s (9 atoms, 288 k-points, light settings) to 2.8 min (36 atoms, 72 k-points, light settings) on 16 vCPUs (AMD EPYC), summing to 8.1 min.", "r²SCAN+rVV10 relaxation, 2 runs (9 atoms, 200 k-points, spin-polarised): 20 s (5 steps) and 27 s (4 steps) on 16 vCPUs (AMD EPYC).", "r²SCAN+rVV10 single point with band energies (9 atoms, 450 k-points, bands at 115 k-points, spin-polarised): 37 s on 16 vCPUs (AMD EPYC).", "Together these used 2.6 vCPU-hours."]}}